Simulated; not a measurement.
{"formula": "Mg2Ge", "space_group": "P4/nmm", "property": "relaxed structure and formation energy", "method": {"name": "r²SCAN", "program": "dft", "known_error": "On alloys and other crystals with few anions or none in our tests, it missed measured formation enthalpies by 0.05 eV per atom and volumes by 1.5% on average. Its competing phases and elements may have used any of our builds. Put on one zero, their energies agreed within 0.13 meV per atom in nine of ten, but about one magnetic run in fifty ended in another state."}, "notes": ["A learned potential took the relaxation's first steps, and DFT finished it. No distortion of lower symmetry was looked for, except any that an order of spins or orbitals brings, so the crystal may be unstable against one.", "The hull is built from a list of measured and predicted phases of these elements, in the same method. Most of those were relaxed by a learned potential and then loosely by DFT, which in a few left the potential's cell as it was.", "The states at the Fermi level are averaged over about 0.1 eV.", "A label such as Mg1 counts that element's sites, in the structure's order.", "The formation energy is relative to hcp Mg and diamond Ge."], "values": {"formation_energy_eV_per_atom": -0.223, "energy_above_hull_meV_per_atom": 129, "cohesive_energy_eV_per_atom": 2.66, "band_gap_eV": 0.0, "states_at_fermi_level_per_eV_per_atom": 0.27, "unenhanced_sommerfeld_coefficient_mJ_per_K2_per_mol_of_atoms": 0.64, "density_g_per_cm3": 3.3, "volume_Å3_per_atom": 20.33, "magnetic_order": "none", "dimensions_of_bonding": 3, "is_polar": false, "nearest_neighbours_Å": {"Mg–Ge": 2.68}, "neighbours": {"Mg1": "4 Ge at 2.74 Å and 8 Mg (4 at 2.97 and 4 at 3.24 Å)", "Mg2": "5 Ge (1 at 2.68 and 4 at 3.05 Å) and 4 Mg at 3.24 Å", "Ge": "9 Mg (1 at 2.68, 4 at 2.74 and 4 at 3.05 Å)"}, "lowest_mixture_of_other_formulas": [{"formula": "Mg9Ge5", "space_group": "P6_3/m", "share_of_atoms": 0.933, "formation_energy_eV_per_atom": -0.268, "structure_is_by_analogy": true}, {"formula": "Mg", "share_of_atoms": 0.067}], "energy_above_that_mixture_meV_per_atom": 28}, "measured": ["Measured on Mg2Ge (antifluorite, Fm-3m): band gap 0.54 eV (298 K).", "Measured on Mg2Ge (Fm-3m): band gap 0.57 eV (0 K, indirect).", "Measured on Mg2Ge (Fm-3m): band gap 0.57 eV.", "Measured on Mg2Ge (antifluorite, Fm-3m): density 3099 kg/m³.", "Measured on Mg2Ge (antifluorite, Fm-3m): density 3.08 g/cm³.", "Measured on Mg2Ge (Fm-3m): formation enthalpy -115 kJ/mol, or -0.3973 eV/atom (298 K, derived from thermodynamic data).", "Measured on Mg2Ge (Fm-3m): formation enthalpy -115 kJ/mol.", "Measured on Mg2Ge (CaF2 type (C1), Fm-3m): formation enthalpy -115 kJ/mol (298 K)."], "structure": {"origin_choice": 2, "cell": {"a": 4.199, "c": 6.917}, "sites": [["Mg", "2a", 0.75, 0.25, 0], ["Mg", "2c", 0.25, 0.25, 0.3577], ["Ge", "2c", 0.25, 0.25, 0.7445]], "relaxed_in": "r²SCAN", "before_relaxation": {"source": "a calculated one from the Alexandria database", "space_group": "P4/nmm", "origin_choice": 2, "cell": {"a": 4.219, "c": 7.002}, "sites": [["Mg", "2a", 0.75, 0.25, 0], ["Mg", "2c", 0.25, 0.25, 0.3566], ["Ge", "2c", 0.25, 0.25, 0.7426]]}}, "notes_on_the_results": {"notes": ["The crystal lies 129 meV per atom above another structure of this formula, a measured one (COD 9009014) in space group Fm-3m. That structure has a formation energy of −0.351 eV per atom and 21.5 Å³ per atom, and is listed with 3 atoms in its primitive cell. On its own mesh of k-points, that structure's gap is 0.4 eV in r²SCAN (a full calculation, which looks between those k-points, may find it up to 1 eV narrower, or closed).", "No moments survive from a start with parallel spins. The first, coarse run had moments, which died in the relaxation.", "Its electrons could fill whole bands, but these overlap the next by at least 1.47 eV."]}, "run_times": {"relaxation_and_ground_state": ["The learned potential PET-MAD, first guess at the structure, which DFT may not use (6 atoms): 13 s on 4 vCPUs (AMD EPYC).", "r²SCAN single point, 4 runs (6 atoms): from 6 s (294 k-points, light settings) to 10 s (720 k-points) on 4 vCPUs (AMD EPYC), summing to 33 s.", "r²SCAN relaxation, 2 runs (6 atoms, 300 k-points, spin-polarised, 4 steps): 8 to 9 s each on 16 vCPUs (AMD EPYC).", "r²SCAN single point with band energies (6 atoms, 384 k-points, bands at 186 k-points): 11 s on 4 vCPUs (AMD EPYC).", "Together these used 8.3 vCPU-minutes."]}}